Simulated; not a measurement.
{"formula": "Al(OH)3", "space_group": "P2_12_12_1", "property": "band gap", "method": {"name": "HSE06, without phonons or spin–orbit coupling, but for the values that name the coupling", "program": "dft"}, "notes": ["HSE06's band edges were sought on its k-mesh, at points where the ground state's bands lie at or near their edges, and where its own levels pointed to a narrower gap. So a place that symmetry doesn't fix is usually taken from those bands, and is only rough.", "Coordinates of k are in the reciprocal axes of the conventional cell."], "structure": {"cell": {"a": 5.055, "b": 5.12, "c": 7.238}, "sites": [["Al", "4a", 0.2477, -0.0002, 0.4995], ["O", "4a", 0.07, 0.3163, 0.4373], ["O", "4a", 0.0826, 0.3194, 0.0569], ["O", "4a", 0.1352, 0.0357, 0.75], ["H", "4a", 0.0362, 0.1987, 0.7531], ["H", "4a", 0.0779, 0.3294, 0.3017], ["H", "4a", 0.2112, 0.4556, 0.0222]], "relaxed_in": "r²SCAN", "starting_structure": "a calculated one from the Materials Project"}, "values": {"band_gap_eV": 7.9, "gap_type": "indirect", "valence_top_at": "near k = (0, 0.23, 0)", "conduction_bottom_at": "Γ", "least_direct_gap_eV": 7.93, "least_direct_gap_at": "Γ", "band_gap_with_spin_orbit_eV": 7.9}, "ground_state": {"method": "r²SCAN", "program": "dft", "energy_above_hull_meV_per_atom": 0, "band_gap_eV": 6.7, "magnetic_order": "none"}, "notes_on_the_results": {"notes": ["At their nearest, the two edges' k-points lie 0.28 Å⁻¹ apart.", "Spin–orbit coupling doesn't change the gap in r²SCAN on this structure, and so is taken not to change HSE06's."], "on_the_method": {"known_error": "In our tests on 19 crystals other than halides to which it gave over 6 eV, HSE06 missed the measured gap, mostly an edge of absorption, by 0.65 eV on average, and was usually too narrow."}}, "run_times": {"this_property": ["HSE06 single point with band energies (28 atoms, 36 k-points, bands at 8 k-points): 22 s on 16 vCPUs (AMD EPYC).", "r²SCAN+SOC single point with band energies (28 atoms, 72 k-points, with a search for the band edges over many further k-points): 32 s on 16 vCPUs (AMD EPYC).", "Together these used 14 vCPU-minutes.", "Of these, the runs added for a study of the band edges with spin–orbit coupling (methods run: r²SCAN+SOC) used 8.5 vCPU-minutes.", "A calculation may also rest on runs that weren't added for it."]}}